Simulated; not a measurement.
{"formula": "In5SnBi", "space_group": "P4/mmm", "property": "Bader charges", "method": {"name": "r²SCAN, with Bader's analysis of the density", "program": "our DFT code", "known_error": "In our tests on over 100 crystals, our DFT code's and VASP's mean charges of an element differed by 0.01 e in the median, and by about 0.3 e at most, in perchlorates, where our DFT code's match a calculation with all the electrons."}, "notes": ["A Bader charge is not an oxidation state: in a salt it's usually smaller, and in an alloy it also counts how the atoms share the space.", "Our own script averages the atoms' charges, and gives any maximum of the density on a bond between two like atoms of a non-metal or metalloid to those atoms.", "Electrons between the atoms, as in an electride, count as an atom's unless the density has a maximum there.", "The values leave out spin–orbit coupling.", "The remaining notes are on the crystal's structure and ground state.", "r²SCAN puts grey tin, the reference for Sn, about 0.1 eV per atom too far below white tin, the metal (against the real difference in Mehl et al., arXiv:2010.07168). So a metal's formation energy can be about 0.1 eV too high for each Sn atom, as our fit to measured intermetallics also finds, with a wide scatter. That changes its energy above the hull only where elemental Sn is a competing phase."], "values": {"mean_charges_e": {"In": 0.09, "Sn": -0.14, "Bi": -0.29}, "mean_basin_volumes_Å3": {"In": 27.0, "Sn": 28.7, "Bi": 37.8}}, "structure": {"cell": {"a": 4.5, "c": 9.942}, "sites": [["In", "1a", 0, 0, 0], ["In", "4i", 0, 0.5, 0.2644], ["Sn", "1c", 0.5, 0.5, 0], ["Bi", "1d", 0.5, 0.5, 0.5]], "relaxed_in": "r²SCAN", "starting_structure": "a calculated one from the Alexandria database"}, "ground_state": {"method": "r²SCAN", "program": "our DFT code", "energy_above_hull_meV_per_atom": 99, "magnetic_order": "none"}, "run_times": {"this_property": ["Our DFT code, r²SCAN single point with Bader charges (7 atoms, 432 k-points): 15 s on 4 vCPUs (AMD EPYC)."]}}